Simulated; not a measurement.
{"formula": "Li2SeI6", "space_group": "R-3", "property": "one free layer's structure and bands, and the energy to peel it off the crystal", "method": {"name": "r²SCAN+rVV10, with HSE06 for the gap that is marked so", "program": "dft", "known_error": "In our tests its exfoliation energies lay within the wide scatter of measurements for three crystals and 35% under the one measurement for a fourth, the gaps of 11 monolayers were on average a fifth narrower than tunnelling spectra give on a substrate (which itself narrows them), and the ionisation energies of three dichalcogenides were within 0.15 eV of the usual values on a substrate, so that with the narrow gaps their affinities came out 0.4 to 0.6 eV too large, while wide-gap BN's ionisation energy was 1.5 eV too small. Those tests were all without HSE06."}, "notes": ["The layer's other figures leave out spin–orbit coupling.", "The shortest contact between the crystal's layers is I–I.", "The layer was relaxed with about 14 Å of vacuum between its images, keeping its symmetry, and wasn't tested for distortions or unstable vibrations. Its cell is converged to about 0.3% by its stress, with any steps made between relaxations in fixed cells.", "The space group and the ground state are the bulk crystal's, as are the sizes of the errors in the later notes, though their warnings about the method hold for the layer too.", "The remaining notes are on the crystal's structure and ground state.", "The gap of a halide in r²SCAN+rVV10 is typically 25 to 35% too narrow, by our tests.", "With spin–orbit coupling a gap in r²SCAN+rVV10 is usually too narrow, so it needn't be nearer the real one than the gap without."], "caution": "Some of these results are doubtful; see the notes after them.", "values": {"exfoliation_energy_meV_per_Å2": 13.9, "exfoliation_energy_meV_per_atom": 69, "layer_band_gap_eV": 1.96, "layer_gap_is_direct": true, "layer_valence_top_at": "a point 0.4 of the way from Γ to K", "layer_conduction_bottom_at": "a point 0.4 of the way from Γ to K", "layer_band_gap_hse06_eV": 2.52, "layer_band_gap_with_spin_orbit_eV": 1.67, "layer_ionisation_energy_eV": 6.62, "layer_electron_affinity_eV": 4.66, "layer_magnetic_order": "none", "layer_thickness_between_outermost_nuclei_Å": 3.31, "layer_strain_when_freed_percent": 0.0, "layer_spacing_in_the_crystal_Å": 6.67, "shortest_contact_between_layers_Å": 4.12}, "structure": {"free_layer": {"layer_group_in_its_standard_setting": "p-31m", "cell": {"a": 7.159, "b": 7.159, "gamma": 120.0}, "columns": ["element", "x", "y", "height_Å"], "atoms": [["Li", 0.3333, 0.6667, 0.0], ["Li", 0.6667, 0.3333, 0.0], ["Se", 0.0, 0.0, 0.0], ["I", 0.0, 0.68, -1.653], ["I", 0.32, 0.32, -1.653], ["I", 0.68, 0.0, -1.653], ["I", 0.0, 0.32, 1.653], ["I", 0.32, 0.0, 1.653], ["I", 0.68, 0.68, 1.653]], "relaxed_in": "r²SCAN+rVV10"}, "bulk_crystal": {"cell": {"a": 7.159, "c": 20.012}, "sites": [["Li", "6c", 0, 0, 0.3314], ["Se", "3a", 0, 0, 0], ["I", "18f", 0.0072, 0.3239, 0.0827]], "relaxed_in": "r²SCAN+rVV10", "starting_structure": "a calculated one, made by putting other elements into a structure from the Materials Project or the Crystallography Open Database and relaxing it with the learned potential PET-OMat"}}, "ground_state": {"method": "r²SCAN+rVV10", "program": "dft", "energy_above_hull_meV_per_atom": 15, "magnetic_order": "none"}, "notes_on_the_results": {"notes": ["Where the edges lie is less sure than the gap, since other valleys may come close.", "In HSE06, by the DFT code, at the same positions and without spin–orbit coupling, the layer's gap is 2.52 eV, direct or nearly so. The crystal's gap in HSE06 is 2.31 eV.", "In the DFT code's r²SCAN+rVV10, the layer's gap is 1.67 eV with spin–orbit coupling and 1.96 eV without."]}, "run_times": {"this_property": ["r²SCAN+rVV10 single point, 12 runs (9 atoms): from 6 s to 25 s (both of those: 4×4×4 k-mesh) on 4 vCPUs, summing to 3.1 min.", "r²SCAN+rVV10 relaxation in a fixed cell, 2 runs (9 atoms, 16 k-points, cell with vacuum, 4 steps): 4 to 13 s each on 16 vCPUs.", "r²SCAN+rVV10 single point with band energies, 6 runs (9 atoms, cell with vacuum): from 12 s (16 k-points, bands at 72 k-points) to 26 s (12 k-points, bands at 62 k-points) on 16 vCPUs, summing to 1.9 min.", "HSE06 single point with band energies, 2 runs (9 atoms): 34 s (50 k-points, bands at 2 k-points) and 79 s (12 k-points, bands at 9 k-points, cell with vacuum) on 16 vCPUs (Intel Xeon).", "r²SCAN+rVV10+SOC single point with band energies, 2 runs (9 atoms, 12 k-points, cell with vacuum): 7 s (bands at 10 k-points) and 23 s (with a search for the band edges over many further k-points) on 16 vCPUs.", "Together these used 85 vCPU-minutes."]}}